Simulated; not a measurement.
{"step": "Ga• + H₂ → Ga–H + H", "site": "a dangling bond on Ga, backed by three N", "place": "0.7 Å into the GaN from interface 1, the Ga face, (0001), of GaN under HfO₂", "stack": "HfO₂ on GaN(0001)", "series": ["a molecule that passivates one dangling bond and frees an H atom (at H165, a dangling bond on Ga, backed by three N) in a stack of HfO₂ on GaN(0001), by the molecule", "the step X• + H₂ → X–H + H (X is the site's own atom), at the dangling bonds in a stack of HfO₂ on GaN(0001)"], "model": "The clean cell has 263 atoms and is 11.5 × 11.5 Å in the plane. It repeats 13 Å of GaN and 10 Å of amorphous HfO₂, with no vacuum. The cell is a periodic stack of 13 Å of GaN(0001), at its own r²SCAN lattice in the plane, and 10 Å of amorphous HfO₂, of about 9.7 g/cm³. The channel's two faces have 14 Ga–O, 12 N–Hf, 3 N–H and 1 Ga–H bonds. The film has just enough oxygen to close every shell. The learned potentials NEP89 and PET-MAD melted the film and cooled it over about 110 ps, with restraints that kept the faces' chosen bonds, the layers and a small dipole, and kept it from crystallising. It was chosen from several such quenches for a clean gap and a weak field in the channel, in r²SCAN. r²SCAN made and undid 12 defects in it, to let it settle, and relaxed its atoms and its period. A real interface has many local structures, and this is only one model.", "method": "Plane-wave PAW DFT in our DFT code, with waves that fade out about a cutoff of 510 eV and end at 561, the one k-point (¼, ¼, ¼) and 0.01 eV of Gaussian smearing. A model of springs sketched routes for this step, with its possible partners and the sides from which they meet. PET-MAD and another learned potential followed those, and proposed 4 routes. The meta-GGA r²SCAN took a single point at each one's top, and relaxed the ends of each, with all atoms free in a fixed lattice. It ran a climbing-image nudged elastic band of five inner images on 2 of them, and the one with about the lowest top is given, with a preference for the named bonds and for low ends. The screened hybrid HSE06 then relaxed that route's ends and band again. The values in the double range-separated hybrid HISS and the long-range corrected hybrid LC-ωPBE are single points on HSE06's structures. The values in r²SCAN+rVV10 and the GGA RPBE are single points on r²SCAN's structures. The periodic images of each stage's fitted dipole are removed by this study's own model of layered dielectrics. Every functional's start, top and end were solved with a search for lower electronic states. This is one step at one site of one model, and another mechanism can be lower. The energies have no vibrations, tunnelling or temperature.", "known_errors": "Against 10 measured activation energies of H₂'s reaction with dangling bonds and of the H's loss, with zero-point terms, HSE06 was 0.35 eV off on average (16% of their size). That missed our marks, but beat predicting no change between like cases. The others' mean misses were: HISS 0.36 eV (17%), r²SCAN 0.39 eV (18%). At the Si and Ge of a channel, its barriers counted from H₂ in the gas were on average 0.33 eV too low (21%), and its energies to free an H atom 0.48 eV too high (18%). Some of the measured barriers count from H₂ dissolved in the oxide, which could move that first error by 0.1 eV (6%) either way. Those are all in Si, SiGe, SiC or SiO₂, and no other material's, passivant's or step's energy was checked. In 162 cases drawn at random, a wider search from another seed found a top over 0.1 eV lower in r²SCAN for 11, by up to 1.05 eV (65% of its barrier). In 124 cases, VASP's r²SCAN barrier on the same structures differed by 0.01 eV on average (0.9%). A site alone was relaxed once from the clean stack's structure, with no search for lower forms. ", "notes": ["In HSE06 and r²SCAN the end reacted as it relaxed, so it was relaxed again with H264–H265 held apart, at about a learned potential's distance. It is no minimum, and energies that count from it depend on that distance.", "In HSE06 and r²SCAN the H that is given off ends bonded to Hf172, and not as a free atom.", "In HSE06 and r²SCAN the program warned that the band's barrier is doubtful.", "In HSE06 and r²SCAN no point of the path is higher than its end, which stands for the top."], "conventions": "The reaction energy is the end's less the start's. Each is this route's own local minimum, with the reactants or the products side by side, and their lowest form can lie well under it. Atoms keep their numbers in the clean stack, but for added ones and the site's own H, which follow those, and z runs across the layers. Each near atom is given in one periodic image, so a bond may cross the cell's edge. An IAO charge is an atom's charge in our DFT code's intrinsic atomic orbitals.", "bonds_in_HSE06": {"broken": ["H264–H265"], "formed": ["Ga150–H264", "Hf172–H265"]}, "barrier_eV": {"HSE06": 0.87, "HISS": 0.81, "LC-ωPBE": 0.73, "r²SCAN": 0.82, "r²SCAN+rVV10": 0.81, "RPBE": 0.98}, "reverse_barrier_eV": {"HSE06": 0.0, "HISS": 0.0, "LC-ωPBE": 0.0, "r²SCAN": 0.0, "r²SCAN+rVV10": 0.0, "RPBE": 0.0}, "reaction_energy_eV": {"HSE06": 0.87, "HISS": 0.81, "LC-ωPBE": 0.73, "r²SCAN": 0.82, "r²SCAN+rVV10": 0.81, "RPBE": 0.98}, "eV over the neutral dangling bond alone and H₂ in the gas": {"start": {"HSE06": 0.31, "HISS": 0.27, "LC-ωPBE": 0.31, "r²SCAN": 0.23, "r²SCAN+rVV10": 0.1, "RPBE": 0.58}, "top": {"HSE06": 1.18, "HISS": 1.09, "LC-ωPBE": 1.04, "r²SCAN": 1.04, "r²SCAN+rVV10": 0.91, "RPBE": 1.56}, "end": {"HSE06": 1.18, "HISS": 1.09, "LC-ωPBE": 1.04, "r²SCAN": 1.04, "r²SCAN+rVV10": 0.91, "RPBE": 1.56}}, "eV over the neutral passivated site alone and a free H atom": {"start": {"HSE06": -0.74, "HISS": -0.66, "LC-ωPBE": -0.57, "r²SCAN": -0.91, "r²SCAN+rVV10": -0.99, "RPBE": -0.75}, "top": {"HSE06": 0.13, "HISS": 0.15, "LC-ωPBE": 0.17, "r²SCAN": -0.09, "r²SCAN+rVV10": -0.18, "RPBE": 0.23}, "end": {"HSE06": 0.13, "HISS": 0.15, "LC-ωPBE": 0.17, "r²SCAN": -0.09, "r²SCAN+rVV10": -0.18, "RPBE": 0.23}}, "reaction_energy_between_the_separated_parts_eV": {"HSE06": 1.05, "HISS": 0.94, "LC-ωPBE": 0.88, "r²SCAN": 1.13, "r²SCAN+rVV10": 1.09, "RPBE": 1.33}, "agreement_of_the_functionals": {"spread_of_the_barrier": "0.25 eV, or 29% of HSE06's barrier", "all_give_the_reaction_energy_one_sign": true}, "paths": {"HSE06": {"distance_along_it_angstrom": [0.0, 0.37, 0.84, 1.23, 1.53, 1.95, 2.34], "uncorrected_energy_eV": [0.0, 0.01, 0.06, 0.17, 0.42, 0.76, 0.87], "lengths_angstrom": {"Ga150–H264": [2.38, 2.41, 2.2, 2.01, 1.77, 1.6, 1.56], "Hf172–H265": [3.05, 2.77, 2.61, 2.52, 2.47, 2.29, 2.18], "H264–H265": [0.76, 0.76, 0.77, 0.8, 1.02, 1.58, 2.07]}}, "r²SCAN": {"distance_along_it_angstrom": [0.0, 0.36, 0.71, 1.1, 1.44, 1.87, 2.2], "uncorrected_energy_eV": [0.0, 0.01, 0.05, 0.14, 0.45, 0.72, 0.82], "lengths_angstrom": {"Ga150–H264": [2.36, 2.33, 2.2, 2.01, 1.72, 1.59, 1.56], "Hf172–H265": [3.02, 2.78, 2.61, 2.52, 2.44, 2.27, 2.17], "H264–H265": [0.76, 0.76, 0.77, 0.8, 1.09, 1.64, 2.07]}}}, "hydrogen's_vibrations_in_r²SCAN": {"moving_atoms_with_all_others_held": ["H264", "H265"], "harmonic_modes_per_cm": {"start": [230, 367, 463, 526, 543, 4039], "top": [215, 304, 556, 631, 801, 1907], "end": [215, 304, 556, 631, 801, 1907], "H₂ in the gas": [4437]}, "zero_point_energy_to_add_eV": {"barrier": {"H": -0.109, "D": -0.077}, "top_over_H₂_in_the_gas": {"H": 0.0, "D": 0.0}, "reverse_barrier": {"H": 0.0, "D": 0.0}, "reaction_energy": {"H": -0.109, "D": -0.077}}}, "electrons_in_HSE06": {"gap of GaN, eV": 3.21, "start": {"iao_charges": {"H264": -0.01, "H265": 0.0, "Ga150": 0.59}, "hirshfeld_spins": {"Ga150": 0.46, "N132": 0.07, "N135": 0.07}, "localised orbitals over the valence edge of GaN": [{"eV": 2.29, "spin": "up", "filling": 1.0, "largest_shares": {"Ga150": 0.38, "H264": 0.13, "N132": 0.09, "N135": 0.08}}, {"eV": 4.39, "spin": "down", "filling": 0.0, "largest_shares": {"Ga150": 0.18, "H264": 0.07, "N132": 0.04, "N135": 0.04}}]}, "top": {"iao_charges": {"H264": -0.14, "H265": 0.02, "Ga150": 0.67}, "hirshfeld_spins": {"H265": 0.52, "O164": 0.14, "Hf172": 0.11}, "localised orbitals over the valence edge of GaN": [{"eV": -0.05, "spin": "up", "filling": 1.0, "largest_shares": {"H265": 0.16, "O164": 0.09, "H264": 0.08, "O180": 0.04}}, {"eV": 3.33, "spin": "down", "filling": 0.0, "largest_shares": {"H265": 0.55, "O164": 0.12}}]}, "end": {"iao_charges": {"H264": -0.14, "H265": 0.02, "Ga150": 0.67}, "hirshfeld_spins": {"H265": 0.52, "O164": 0.14, "Hf172": 0.11}, "localised orbitals over the valence edge of GaN": [{"eV": -0.05, "spin": "up", "filling": 1.0, "largest_shares": {"H265": 0.16, "O164": 0.09, "H264": 0.08, "O180": 0.04}}, {"eV": 3.33, "spin": "down", "filling": 0.0, "largest_shares": {"H265": 0.55, "O164": 0.12}}]}}, "ends_in_HSE06": {"start": [{"atom": "H264", "bonds_angstrom": {"H265": 0.757}}, {"atom": "H265", "bonds_angstrom": {"H264": 0.757}}, {"atom": "Ga150", "bonds_angstrom": {"N132": 1.983, "N134": 1.987, "N135": 1.998}, "bond_angles_degrees": [106.3, 108.1, 108.9]}], "end": [{"atom": "H264", "bonds_angstrom": {"Ga150": 1.562}}, {"atom": "H265", "bonds_angstrom": {"Hf172": 2.18}}, {"atom": "Ga150", "bonds_angstrom": {"H264": 1.562, "N132": 1.969, "N134": 1.969, "N135": 1.98}, "bond_angles_degrees": [106.1, 106.6, 107.5, 109.0, 109.3, 118.0]}]}, "near_atoms_in_HSE06_angstrom": {"start": {"H265": [-0.2, 1.12, 0.38], "H264": [-0.51, 1.03, -0.3], "O164": [-0.67, -1.78, -0.84], "Hf172": [-0.5, -1.83, 1.1], "O180": [-0.25, -0.09, 2.38], "O154": [2.2, 0.61, -0.93], "O241": [1.51, -2.02, 0.78], "Ga150": [-1.08, 1.13, -2.62], "O198": [1.39, 2.14, 1.89], "Ga149": [-0.24, -1.9, -2.62], "N134": [0.26, -0.15, -3.33], "O259": [-3.11, 1.0, 1.07], "Ga139": [2.01, 0.43, -2.8], "Hf194": [2.77, 2.18, 0.42], "Hf187": [-2.1, 0.85, 2.76], "O175": [-1.4, 2.73, 1.98], "O151": [1.43, 3.53, -0.79], "Hf201": [-3.06, 3.07, 0.72], "N132": [-2.85, 0.65, -3.35], "Ga146": [-3.27, -1.13, -2.77], "N135": [-0.56, 2.93, -3.32], "O159": [-2.07, 4.05, -0.82], "O162": [-4.3, 1.9, -0.78], "Ga147": [-4.17, 1.92, -2.65], "Ga144": [-1.94, 4.11, -2.74]}, "top, those over 0.1 Å from the start": {"H265": [0.0, 0.0, 0.0], "H264": [-1.2, 1.32, -1.06], "O164": [-0.71, -1.87, -0.85]}, "end, those over 0.1 Å from the start": {"H265": [0.0, 0.0, 0.0], "H264": [-1.2, 1.32, -1.06], "O164": [-0.71, -1.87, -0.85]}}, "other_routes_in_r²SCAN": ["Its top lies 0.23 eV over the given one's."], "in_a_second_code_eV": {"about": "r²SCAN single points on the same structures, over the start and uncorrected.", "VASP 6.6.1": {"top": 0.83, "end": 0.83}, "our DFT code": {"top": 0.82, "end": 0.82}}, "run_times": ["r²SCAN relaxation in our DFT code (263 atoms): 176 s on 16 vCPUs (AMD EPYC).", "r²SCAN single point with a search for lower states in our DFT code, 3 runs (263 to 264 atoms): 182 to 354 s each on 32 vCPUs (AMD EPYC, AMD EPYC 9755).", "searches for saddles and their ends with a learned potential, and not DFT (264 atoms): 39 s on one shared H100.", "r²SCAN single point in our DFT code, 4 runs (264 atoms): 131 to 528 s each on 16 vCPUs (AMD EPYC, AMD EPYC 9R45, Intel Xeon, Intel Xeon Platinum 8259CL).", "r²SCAN relaxation of a reaction's end in our DFT code, 6 runs (262 to 264 atoms): 438 to 1,961 s each on 16 vCPUs (AMD EPYC 9755, Intel Xeon, Intel Xeon 6975P-C).", "search of the reaction's routes with the learned potential PET-MAD (264 atoms): 1,422 s on 16 vCPUs (AMD EPYC).", "r²SCAN relaxation of a reaction's end in our DFT code, 6 runs (264 atoms): 31 to 36 s each on one H100.", "r²SCAN elastic band in our DFT code, 2 runs (264 atoms): 2,048 to 3,745 s each on 32 vCPUs (AMD EPYC, Intel Xeon).", "r²SCAN single point with a search for lower states in our DFT code (262 atoms): 17 s on one H100.", "HSE06 relaxation in our DFT code (263 atoms): 33 s on one H200.", "HSE06 single point with a search for lower states in our DFT code, 2 runs (262 to 263 atoms): 1,140 to 1,923 s each on 32 vCPUs (AMD EPYC).", "HSE06 relaxation of a reaction's end in our DFT code, 4 runs (262 to 264 atoms): 27 to 83 s each on one H100.", "HSE06 elastic band in our DFT code (264 atoms): 186 s on one H100.", "HSE06 single point with a search for lower states in our DFT code, 2 runs (264 atoms): 57 to 60 s each on one H100.", "HISS single point with a search for lower states in our DFT code, 2 runs (264 atoms): 69 to 78 s each on one H100.", "HISS single point with a search for lower states in our DFT code, 2 runs (262 to 263 atoms): 1,233 to 1,463 s each on 32 vCPUs (AMD EPYC).", "RPBE single point with a search for lower states in our DFT code, 3 runs (262 to 264 atoms): 159 to 385 s each on 32 vCPUs (AMD EPYC, AMD EPYC 9755, Intel Xeon).", "RPBE single point with a search for lower states in our DFT code (263 atoms): 13 s on one H100.", "r²SCAN+rVV10 single point with a search for lower states in our DFT code, 2 runs (264 atoms): 214 to 261 s each on 32 vCPUs (AMD EPYC, Intel Xeon).", "r²SCAN+rVV10 single point with a search for lower states in our DFT code, 2 runs (262 to 263 atoms): 14 to 17 s each on one H100.", "LC-ωPBE single point with a search for lower states in our DFT code, 2 runs (264 atoms): 98 to 104 s each on one H100.", "LC-ωPBE single point with a search for lower states in our DFT code, 2 runs (262 to 263 atoms): 3,690 to 4,682 s each on 32 vCPUs (AMD EPYC, Intel Xeon).", "r²SCAN displacements of hydrogen in our DFT code, 2 runs (264 atoms): 2,596 to 2,782 s each on 16 vCPUs (AMD EPYC 9755, Intel Xeon)."]}